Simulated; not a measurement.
{"formula": "PbTe", "space_group": "Fm-3m", "property": "band gap under pressure", "method": {"name": "r²SCAN+rVV10, from cells of slightly less and more volume with the shape and atoms relaxed, at 0 K", "program": "dft", "known_error": "In our tests of r²SCAN on nine mostly stiff crystals without moments, the gap's dE/d ln V was on average 1.0 eV from the measured one and its dE/dP 7 meV per GPa, though a soft crystal's error per GPa can be many times that."}, "notes": ["The remaining notes are on the crystal's structure and ground state.", "The ground state's two gaps alone don't show whether spin–orbit coupling has inverted the bands.", "Without spin–orbit coupling, the gap in r²SCAN+rVV10 of a compound of Pb, Bi or Po can be far wider than the real one, as it is in PbTe and Bi₂Te₃.", "With spin–orbit coupling a gap in r²SCAN+rVV10 is usually too narrow, unless the bands are inverted, so it needn't be nearer the real one than the gap without."], "caution": "Some of these results are doubtful; see the notes after them.", "values": {"gap_slope_with_pressure_meV_per_GPa": -48.4, "gap_slope_with_log_volume_eV": 2.17, "least_direct_gap_slope_with_log_volume_eV": 2.17, "hydrostatic_bulk_modulus_GPa": 44.9}, "measured": ["The measured bulk modulus is 39.8 GPa, at 300 K (quoted by Zhang et al., Physical Review B, 2009).", "Crystals usually soften as they warm, so a modulus that is measured at room temperature tends to lie below the true one at 0 K.", "Measured: bulk modulus 39.8 GPa.", "Measured: bulk modulus 38.9 GPa (NaCl-type, 298 K, X-ray diffraction).", "Measured: bulk modulus 41 GPa (cubic, polycrystal, 293 K).", "Measured: pressure slope of the gap -70 meV/GPa."], "structure": {"cell": {"a": 6.49}, "sites": [["Pb", "4a", 0, 0, 0], ["Te", "4b", 0.5, 0.5, 0.5]], "relaxed_in": "r²SCAN+rVV10", "starting_structure": "a calculated one from the Materials Project"}, "ground_state": {"method": "r²SCAN+rVV10", "program": "dft", "energy_above_hull_meV_per_atom": 0, "band_gap_eV": 1.02, "band_gap_with_spin_orbit_eV": 0.09, "magnetic_order": "none"}, "notes_on_the_results": {"notes": ["With 2% less and more volume (steps of 0.02 in ln V), and the shape and atoms relaxed, the pressure changes by +0.94 and −0.86 GPa, which is a bulk modulus of 44.9 GPa.", "The r²SCAN+rVV10 gap changes by −45 meV when squeezed and by +42 meV when stretched, so dE/d ln V is 2.17 eV and dE/dP is −48.4 meV per GPa.", "The gap stays direct, so the least direct gap has nearly the same slope.", "Spin–orbit coupling more than halves the gap in r²SCAN+rVV10, so these values, which leave it out, may be far off.", "The remaining notes are on the crystal's structure and ground state.", "The crystal's relaxation began in space group Pnma with 8 atoms in the primitive cell, and ended within 0.03 Å of the higher symmetry of space group Fm-3m."]}, "run_times": {"this_property": ["r²SCAN+rVV10 relaxation in a fixed cell, 3 runs (2 atoms, 8×8×8 k-mesh, 1 step): 7 to 10 s each on 4 vCPUs (Intel Xeon), summing to 24 s.", "r²SCAN+rVV10 single point with band energies, 3 runs (2 atoms, bands at 32 k-points): from 4 s (7×7×7 k-mesh) to 5 s (5×5×5 k-mesh) on 4 vCPUs (Intel Xeon), summing to 13 s.", "Together these used 2.5 vCPU-minutes."]}}